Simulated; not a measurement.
{"layers_of": "N(CH3)3", "formula": "C3H9N", "series": "Only the coverage changes.", "face": "Cu(111)", "about": "Part of a network of reactions for the thermal atomic layer deposition of Cu on itself. The slab was cut from the crystal at rev-vdW-DF2's lattice (a = 3.608 Å), and is 6.2 Å thick, with its lowest 50% of atoms held. In rev-vdW-DF2's tests of this slab with Cl, CO and an adatom, a finer k-mesh than the energies' moved an energy of adsorption by up to 0.02 eV (1.4%), a wider cell (where the site was the same) by 0.03 eV (2.2%), and more held layers by 0.04 eV (3.0%), where the percentages are of those energies' mean size.", "method": "Plane-wave PAW DFT in our DFT code. rev-vdW-DF2 made the structures and vibrations, from starts that learned potentials proposed, and r²SCAN+rVV10, optB88-vdW and RPBE are single points on those structures. optB88-vdW is close kin to rev-vdW-DF2, so their agreement shows little. RPBE has no dispersion, so it binds large fragments too weakly, to the slab and to each other. A star marks what is adsorbed. Energies are electronic, with no zero-point energy unless they say so. PET-MAD ran with D3 dispersion. The slab is Cu64, with its lowest 32 atoms held, in a cell of 0.90 nm² by 25 Å, with a dipole correction. Its k-mesh is 2×2 shifted for structures and 4×4 shifted for energies, which are extrapolated from a Gaussian smearing of 0.2 eV. Each energy had a search for lower electronic states. rev-vdW-DF2's also tested for a magnet, and the other methods have spin only where it found one. Each layer is the lowest that was found with every copy whole and touching the slab, and with no atom of the slab over about 1.8 Å from its site. It has to repeat with the cell, so an order that doesn't fit is missed. Copies may not come within bonding distance, of about 1.25 single bonds, except by metal, Si or B atoms, or as bare P. Nothing here tests a layer against breaking up, or against a compound of the film.", "known_errors": ["Against 9 binding energies of H, O and small molecules on Ru, Rh and Ir, derived from measurements, the mean absolute error was 0.33 eV (29% of the mean size) in rev-vdW-DF2, 0.49 (43%) in r²SCAN+rVV10, 0.33 (29%) in optB88-vdW and 0.29 (25%) in RPBE. In rev-vdW-DF2, all of them were too strong. RPBE's error is mostly that of NH₃ and two alkanes, which it binds too weakly or not at all. In rev-vdW-DF2, 7 differences between them of over 0.2 eV (0.61 on average) were 25% off, and 100% had the right sign. So rev-vdW-DF2 missed our pass mark (0.2 eV and 25%, with differences under 50% off and 85% right in sign). Trends between faces are barely tested. No measured case had a halogen, a precursor or a large ligand, or was on Mo or a compound.", "Against the 7 densest layers seen in vacuum on Ru and Rh, the mean absolute error was 0.10 of a layer (17% of the mean size) in rev-vdW-DF2, 0.14 (23%) in r²SCAN+rVV10, 0.10 (17%) in optB88-vdW and 0.08 (14%) in RPBE. Ours end where one more molecule binds by under 30 kT, partly at assumed temperatures, and Cl's and Br's were 56% and 31% too dense in rev-vdW-DF2, though slow sticking may limit the measured ones. Against 2 measured falls of binding with coverage on Ru, the mean absolute error was 0.18 eV (41% of the mean size) in rev-vdW-DF2, 0.15 (34%) in r²SCAN+rVV10, 0.18 (40%) in optB88-vdW and 0.07 (16%) in RPBE. So rev-vdW-DF2 met our pass mark (20% in the layers, and 0.2 eV and 50% in the falls). No measured case was of a large ligand, or on Mo or a compound.", "For 42 random fragments and faces, a search twice as long from another seed differed by 0.010 eV a copy on average over 216 counts (4% of their mean change with coverage), and 0.24 at worst, where no atom of the slab had moved by over 0.8 Å. Where one had, it was 0.037 eV a copy on average over 69 counts (11% of their mean change with coverage), and 0.23 at worst.", "In 54 random cases with no spin in the narrower cells, VASP's r²SCAN+rVV10 gave the changes in a copy's mean energy with coverage within 0.011 eV of this program's on average (2.4% of their mean size), and 0.05 eV at worst."], "search": "At each count the learned potential PET-MAD began 80 to 96 relaxations, of ordered and random arrangements and of changes to the lowest. Another learned potential also ranked the lowest, with short anneals. DFT relaxed up to 4 of each count, and a lower one may exist.", "reaction": "N(CH3)3(g) → N(CH3)3*", "how_to_read": "A further copy's energy is the mean for those added since the row before. Structures have z from the clean slab's highest atom, and leave out H. Distances between copies leave out H.", "clean_face_in_rev-vdW-DF2": {"sides_Å": [[10.2, 0.0], [-5.1, 8.84]], "repeats_of_its_smallest_cell": 16, "work_function_eV": 5.02, "highest_atoms_Å": "Cu -0.03 1.49 -2.06; Cu -1.30 3.70 -2.06; Cu -2.58 5.91 -2.06; Cu -3.85 8.12 -2.06; Cu 2.52 1.49 -2.06; Cu 1.25 3.70 -2.06; Cu -0.03 5.91 -2.06; Cu -1.30 8.12 -2.06; Cu 5.08 1.49 -2.06; Cu 3.80 3.70 -2.06; Cu 2.52 5.91 -2.06; Cu 1.25 8.12 -2.06; Cu 7.63 1.49 -2.06; Cu 6.35 3.70 -2.06; Cu 5.07 5.91 -2.06; Cu 3.80 8.12 -2.06; Cu 1.24 0.75 0.00; Cu -0.03 2.96 0.00; Cu -1.31 5.17 0.00; Cu -2.58 7.38 0.00; Cu 3.80 0.75 0.00; Cu 2.52 2.96 0.00; Cu 1.24 5.17 0.00; Cu -0.03 7.38 0.00; Cu 6.35 0.75 0.00; Cu 5.07 2.96 0.00; Cu 3.80 5.17 0.00; Cu 2.52 7.38 0.00; Cu 8.90 0.75 0.00; Cu 7.62 2.96 0.00; Cu 6.35 5.17 0.00; Cu 5.07 7.38 0.00"}, "layers": [{"copies": 1, "per_nm²": 1.1, "each_further_copy_eV": {"rev-vdW-DF2": -0.82, "r²SCAN+rVV10": -1.06, "optB88-vdW": -0.92, "RPBE": 0.18, "range": "1.24 eV, 166% of their mean size (0.24 eV without RPBE)", "signs": "differ, but only by RPBE's"}, "in_rev-vdW-DF2": {"copies_by_their_bonds": {"N to 1 Cu": 1}, "bonds_to_the_slab_Å": {"N–Cu": "2.24"}, "mean_bader_charge_e": 0.05, "work_function_eV": 3.91, "largest_move_of_a_slab_atom_Å": 0.23, "structure_Å": "C -0.19 6.01 2.98; N -0.04 7.39 2.47; C 1.22 7.95 2.98; C -1.17 8.20 2.97"}}, {"copies": 2, "per_nm²": 2.2, "each_further_copy_eV": {"rev-vdW-DF2": -0.53, "r²SCAN+rVV10": -0.69, "optB88-vdW": -0.68, "RPBE": 0.5, "range": "1.19 eV, 198% of their mean size (0.16 eV without RPBE)", "signs": "differ, but only by RPBE's"}, "mean_of_all_copies_eV": {"rev-vdW-DF2": -0.68, "r²SCAN+rVV10": -0.88, "optB88-vdW": -0.8, "RPBE": 0.34}, "in_rev-vdW-DF2": {"copies_by_their_bonds": {"no bond to the slab": 2}, "to_the_nearest_other_copy_Å": "3.97", "mean_bader_charge_e": 0.01, "work_function_eV": 3.36, "largest_move_of_a_slab_atom_Å": 0.22, "structure_Å": "C 7.99 5.87 2.96; N 6.66 5.40 2.55; C 5.65 6.34 3.07; C 6.43 4.06 3.11; C 0.79 2.29 2.96; N 2.15 2.72 2.58; C 3.12 1.74 3.09; C 2.41 4.04 3.15"}}], "denser_layers": "With 3 copies DFT's relaxations left no such layer: a copy rose out of contact with the slab (6 starts). So the last row is where the search ended, and a real layer may saturate before or after it.", "whether_the_methods_agree_on_further_copies": {"margin_eV": 0.05, "on_each_member's_sign": {"agree": 0, "disagree": 2}, "on_each_pair's_order": {"agree": 1, "disagree": 0}}, "run_times": ["a search for a fragment's layers with the learned potential PET-MAD (116 atoms): 1,050 s on 16 vCPUs (Intel Xeon).", "anneals by molecular dynamics, and relaxations with a learned potential, and not DFT, 3 runs (77 to 103 atoms): 79 to 150 s each on one shared H100.", "relaxations with a learned potential, and not DFT, 3 runs (77 to 103 atoms): 1 to 2 s each on one shared H100.", "rev-vdW-DF2 relaxation of a slab in our DFT code, 14 runs (64 to 103 atoms): 33 to 942 s each on 16 vCPUs (AMD EPYC, Intel Xeon).", "rev-vdW-DF2 single point on a slab in our DFT code, with a search for lower electronic states, 4 runs (64 to 90 atoms): 22 to 565 s each on 16 vCPUs (AMD EPYC).", "r²SCAN+rVV10 single point on a slab in our DFT code, with a search for lower electronic states, 3 runs (64 to 90 atoms): 194 to 239 s each on 16 vCPUs (AMD EPYC).", "optB88-vdW single point on a slab in our DFT code, with a search for lower electronic states, 3 runs (64 to 90 atoms): 64 to 339 s each on 16 vCPUs (AMD EPYC, Intel Xeon).", "RPBE single point on a slab in our DFT code, with a search for lower electronic states, 3 runs (64 to 90 atoms): 46 to 134 s each on 16 vCPUs (AMD EPYC, Intel Xeon)."]}